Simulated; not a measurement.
{"formula": "Cs2LiAcCl6", "space_group": "Fm-3m", "property": "spin–orbit splittings at the band edges", "method": {"name": "r²SCAN with spin–orbit coupling", "program": "dft", "known_error": "In our tests on 11 semiconductors with no atom heavier than tellurium, r²SCAN's split-off energies were typically 5% under the measured ones (in Carrier and Wei, arXiv:cond-mat/0403409), while its gaps are usually too narrow, and its spin splittings have had only one test against measurement (Sakano et al., arXiv:1205.3005)."}, "notes": ["The bands, and so the gap, were made self-consistent with spin–orbit coupling, with no atom moved.", "The crystal has an inversion, which with time reversal keeps every level twofold, so no band's spins are split.", "The ground state's gap with the coupling is from another run, whose band edges were sought in another way.", "The remaining notes are on the crystal's structure and ground state.", "The gap of a halide in r²SCAN+rVV10 is typically 25 to 35% too narrow, by our tests."], "structure": {"cell": {"a": 10.767}, "sites": [["Cs", "8c", 0.25, 0.25, 0.25], ["Li", "4a", 0, 0, 0], ["Ac", "4b", 0.5, 0.5, 0.5], ["Cl", "24e", 0.2362, 0, 0]], "relaxed_in": "r²SCAN+rVV10", "starting_structure": "a guess, made by putting other elements into another crystal's structure, and relaxing or resizing it with learned potentials"}, "values": {"r²SCAN_gap_without_the_coupling_eV": 6.02, "r²SCAN_gap_with_the_coupling_eV": 5.95, "valence_top_at": "Γ", "conduction_bottom_at": "Γ", "valence_spin_splitting_meV": 0, "valence_spin_splitting_coefficient_α_eV_Å": 0, "conduction_spin_splitting_meV": 0, "conduction_spin_splitting_coefficient_α_eV_Å": 0}, "ground_state": {"method": "r²SCAN+rVV10", "program": "dft", "energy_above_hull_meV_per_atom": 44, "magnetic_order": "none"}, "notes_on_the_results": {"notes": ["Without the coupling, the valence edge at Γ is a threefold level. With it, the second pair of levels there lies under 1 meV lower than the first, and the third 63 meV lower. The closest fit to one threefold level has a split-off energy of 63 meV. That doesn't count as a value, since without the coupling another level lies only 266 meV beyond it, and may be among those pairs.", "Without the coupling, the conduction edge at Γ is a threefold level. With it, the second pair of levels there lies under 1 meV higher than the first, and the third 80 meV higher. The closest fit to one threefold level has a split-off energy of 80 meV, with the reverse of the coupling's sign in p orbitals. That doesn't count as a value, since without the coupling another level lies only 30 meV beyond it, and may be among those pairs."]}, "run_times": {"this_property": ["r²SCAN single point, 2 runs (10 atoms): 7 s (3×3×3 k-mesh) and 16 s (5×5×5 k-mesh) on 4 vCPUs (Intel Xeon).", "r²SCAN single point with band energies, 2 runs (10 atoms, 3×3×3 k-mesh): 9 s (bands at 2 k-points) and 12 s (bands at 20 k-points) on 4 vCPUs (Intel Xeon).", "r²SCAN+SOC single point with band energies (10 atoms, 3×3×3 k-mesh, with a search for the band edges over many further k-points): 39 s on 16 vCPUs (Intel Xeon).", "Together these used 13 vCPU-minutes."]}}